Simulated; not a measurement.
{"formula": "RbNa2ZrF8", "space_group": "P2/m", "property": "refractive index and optical absorption", "method": {"name": "r²SCAN by independent particles, moved to HSE06's gap, without excitons, local fields, phonons or spin–orbit coupling", "program": "dft", "known_error": "We have no test on magnets, and in our tests on 54 other crystals with direct gaps over 1.2 eV, it missed the refractive index measured below the gap by 3% on average."}, "notes": ["In a magnet one shift for all transitions is crude, and those within an ion's own shell, which colour many such crystals, are missing.", "The onsets share the error of HSE06's gap. We have no test on such magnets, and in our tests on 44 magnetic insulators of 3d metals HSE06 missed the measured gap by 0.7 eV on average.", "The remaining notes are on the crystal's structure and ground state.", "Where the moments lie on non-metals, the gap in r²SCAN can be far narrower than a hybrid functional's.", "r²SCAN can choose the wrong magnetic order, or give one to a crystal that really has none."], "values": {"refractive_index_at_long_wavelengths": 1.41, "electronic_permittivity": 2.0, "refractive_index_at_589_nm": 1.43, "refractive_index_at_589_nm_by_polarisation": {"at 12° from c": 1.38, "along b": 1.39, "at 13° from a": 1.51}, "birefringence_at_long_wavelengths": 0.115, "birefringence_at_589_nm": 0.134, "abbe_number": 45, "onset_of_direct_absorption_at_1_per_μm_eV": 4.55, "onset_above_band_gap_eV": 0.02, "onset_of_direct_absorption_at_10_per_μm_eV": 4.88, "direct_absorption_at_589_nm_per_μm": 0, "efficiency_of_an_ideal_solar_cell_0.5_μm_thick_by_direct_absorption_percent": 0.0}, "structure": {"cell": {"a": 5.011, "b": 7.798, "c": 5.082, "beta": 90.29}, "sites": [["Rb", "1a", 0, 0, 0], ["Na", "2l", 0.5, 0.2787, 0.5], ["Zr", "1b", 0, 0.5, 0], ["F", "2m", 0.3088, 0, 0.4636], ["F", "2n", 0.2543, 0.5, 0.3104], ["F", "4o", 0.218, 0.3114, 0.8358]], "relaxed_in": "r²SCAN", "starting_structure": "a calculated one from the Alexandria database"}, "ground_state": {"method": "r²SCAN", "program": "dft", "energy_above_hull_meV_per_atom": 40, "magnetic_order": "antiferromagnetic"}, "notes_on_the_results": {"notes": ["Every transition is moved up by 1.98 eV, which makes the least direct gap 4.55 eV, as in HSE06. That is also its band gap, to within 0.02 eV.", "The transition across r²SCAN's least direct gap is forbidden or nearly so: its Kane energy 2|p|²/m is under 0.01 eV. No transition at that point up to 3.0 eV higher has a mean Kane energy of 1 eV.", "Some polarisation reaches 1 per μm at 4.55 eV, and each has done so by 9.61 eV. But they don't all reach it at once until 9.79 eV.", "Up to 12 eV, the mean ε₂, smoothed by 0.1 eV, has peaks of 0.58 at 4.9 eV, 3.0 at 5.8 eV and 3.0 at 10.3 eV.", "The remaining notes are on the crystal's structure and ground state.", "The crystal's relaxation began in space group P-1 with 12 atoms in the primitive cell, and ended within 0.03 Å of the higher symmetry of space group P2/m."]}, "run_times": {"this_property": ["HSE06 single point with band energies (24 atoms, 16 k-points, bands at 1 k-point, spin-polarised): 50 s on 16 vCPUs (Intel Xeon).", "r²SCAN single point with independent-particle optics (24 atoms, 96 k-points, 186 bands, k·p interpolation between the k-points, spin-polarised): 55 s on 16 vCPUs (AMD EPYC).", "r²SCAN single point with independent-particle optics (24 atoms, 96 k-points, 1 k-point for the optics, 51 empty bands, spin-polarised): 45 s on 16 vCPUs (Intel Xeon).", "Together these used 40 vCPU-minutes."]}}